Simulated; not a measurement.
{"formula": "In2O3", "space_group": "R-3c", "property": "point defect", "of": {"defect": "F on O's site"}, "method": {"name": "DD-RSH-CAM supercell at one k-point, with the atoms held where r²SCAN left them after a search in PBEsol, and corrected for its size", "program": "VASP 6.6.1, with our DFT code for the band gap and the permittivities, and pydefect 0.10.1 for the correction", "known_error": "Seventeen donors' levels were 0.19 eV from measured ones on average, but the six deeper than 0.1 eV were 0.4 off and the worst 1.7."}, "notes": ["Charges from +1 to −1 were calculated, in a supercell of 60 atoms whose images lie 9.7 Å apart. There, at one mean-value k-point, away from Γ, VASP relaxed eight defect structures with PBEsol, and then, with r²SCAN, the best at each charge that the defect held. A relaxation stops, often at its first step in the second functional, once it is predicted to gain under 4 meV more in the first or 8 meV in the second, and that gain is counted. One that runs out of steps may have up to 50 meV left. The size correction (after Kumagai and Oba) uses a static permittivity of 11.1 to 14.0 by axis.", "Only the nearest neighbours are listed, so longer bonds may be left out.", "The remaining notes are on the crystal's structure and ground state.", "The measured crystal that matches it was made under high pressure, and may be only metastable at normal pressure.", "A real form can lie above another if it is made at high pressure or temperature. DFT can also misrank two forms, as r²SCAN puts rutile above anatase, and hcp Co above bcc.", "The gap of an oxide of Zn, Cd, In or tetravalent Sn in r²SCAN is often half the real one."], "caution": "Some of these results are doubtful; see the notes after them.", "values": {"host_band_gap_eV": 3.7, "stable_charges": [1, 0], "transition_levels": [{"charges": "+1/0", "above_valence_band_eV": 3.69, "below_conduction_band_eV": 0.02, "kind": "shallow donor"}]}, "structure": {"cell": {"a": 5.508, "c": 14.561}, "sites": [["In", "12c", 0, 0, 0.143], ["O", "18e", 0.2966, 0, 0.25]], "relaxed_in": "r²SCAN", "starting_structure": "a measured one from the Crystallography Open Database"}, "ground_state": {"method": "r²SCAN", "program": "our DFT code", "energy_above_hull_meV_per_atom": 21, "magnetic_order": "none"}, "notes_on_the_results": {"notes": ["VASP then ran DD-RSH-CAM on two of the defect's structures and on the perfect cell, with the atoms held. Those are the states that were stable in r²SCAN or might become so, and the hybrid hasn't tested any other charge. The valence-band top is the perfect cell's highest level, moved by r²SCAN's step from its k-point to the true top, and the gap of 3.7 eV is DD-RSH-CAM's by our DFT code. DD-RSH-CAM's share of exact exchange falls from 100% at short range to 22% at long range, which is the inverse of the crystal's electronic permittivity, and is half way between at 0.3 Å.", "As the Fermi level rises through the gap, the defect's charge goes from +1 to 0. (+1/0) is shallow: no deeper state of its electron was found, and a hydrogen-like model with a calculated band mass of 0.2 free-electron masses binds it by roughly 0.018 eV. No negative state was found to be stable in the gap.", "Counting from the valence-band top, the study from r²SCAN's energies, in HSE06's gap of 2.7 eV, has (+1/0) shallow, about 0.018 eV from the conduction-band bottom by a hydrogen-like model.", "At a charge of +1, it has 4 In at 2.23 to 2.42 Å, where O had 4 In at 2.13 to 2.26 Å.", "In DD-RSH-CAM some of the charge is in a band at a charge of 0, so that state is left out.", "At a charge of −1 the extra electrons spread widely from each of the search's usual starting structures that settled in PBEsol, whose conduction band lies too low. So four distorted starting structures were relaxed again at a k-point where that band lies 1.04 eV higher. None gave a settled structure with those electrons localised in the gap. A DX centre isn't ruled out.", "These further numbers aren't settled. A state at a charge of 0 isn't counted, since some of the charge is in a band. If it is counted, then by DD-RSH-CAM's own states, at +1 and 0, (+1/0) lies 0.79 eV inside the conduction band. The energy of so spread an electron depends on the cell. At its one k-point, the perfect crystal's lowest empty level lies 1.45 eV above the conduction-band bottom, and the electron gains up to 0.44 eV by exchange with itself.", "A shallow level's depth isn't the hybrid's own, since the model takes its mass and permittivity from the study in r²SCAN. In our tests on nine oxides of Zn, Cd or main-group metals, DD-RSH-CAM's gap was always wider than the measured one, by 0.7 eV on average. So this gap may be too wide, and levels may lie nearer one edge or both than is given.", "The remaining notes are on the crystal's structure and ground state.", "The crystal lies 21 meV per atom above another structure of this formula, a measured one (COD 2310009) in space group Ia-3."]}, "run_times": {"this_property": ["Our DFT code, r²SCAN DFPT permittivity and Born charges with their ground state (10 atoms, 5×5×5 k-mesh, further k-points of its own for the field's response): 57 s on 4 vCPUs (Intel Xeon 6975P-C).", "Our DFT code, RPA@r²SCAN dielectric matrix at one q-point with its ground state (10 atoms, 4 k-points, 1,145 empty bands, 150 eV screening cutoff): 6 s on 16 vCPUs (AMD EPYC).", "Our DFT code, DD-RSH-CAM single point (10 atoms, 4×4×4 k-mesh): 13 s on 16 vCPUs (AMD EPYC).", "Our DFT code, DD-RSH-CAM's screened stand-in single point with band energies (10 atoms, 4×4×4 k-mesh, bands at 1 k-point): 38 s on 16 vCPUs (Intel Xeon).", "Our DFT code, r²SCAN single point (10 atoms, 4×4×4 k-mesh): 6 s on 4 vCPUs (Intel Xeon Platinum 8488C).", "Our DFT code, HSE06 single point with band energies, 2 runs (10 atoms, 4×4×4 k-mesh, bands at 1 k-point): 9 to 13 s each on 16 vCPUs (AMD EPYC).", "Our DFT code, r²SCAN single point with band energies (10 atoms, 196 k-points, bands at 4 k-points): 11 s on 4 vCPUs (Intel Xeon).", "Our DFT code, r²SCAN DFPT Γ-point phonons, permittivity and Born charges with their ground state (10 atoms, 5×5×5 k-mesh, further k-points of its own for the field's response): 52 s on 4 vCPUs (Intel Xeon 6975P-C).", "pydefect, finite-size charge corrections, 8 runs: 2 s each on 4 vCPUs, summing to 16 s.", "Its runs, timed or not, include those on the perfect crystal, and the semilocal search for the defect's structures."]}}